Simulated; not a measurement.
{"formula": "PbAm2O2", "space_group": "I4/mmm", "property": "orbital make-up of the electronic states", "method": {"name": "r²SCAN, with Löwdin's projections of the states", "program": "our DFT code", "known_error": "In our tests on 61 crystals, our DFT code and VASP agreed within 0.05 eV on a centre and 1 point on a share nine times in ten, but another choice of orbitals often changes a share by 10 to 60% of itself, and typically moves a centre by 0.1 eV, or by 0.3 for an early metal's d and 0.7 for a metal's p."}, "notes": ["Our DFT code projects the states on free atoms' orbitals, made orthogonal by Löwdin's method, and our own script averages over energy, so counts and shares are approximate.", "A shell's centre is the mean energy of the middle 80% of its filled states, over all its element's atoms, and its marks are the means around their 10% and 90% points. Its count includes its share of the bonds, so a formally empty shell has one too.", "What a shell has below the lowest energy that is counted, as in the 2s bands of N, O and F, is left out, so its count can be short.", "Energies are from the Fermi level, and states are counted down to −12 eV, or −17 for Pb 6s. A shell may have gaps between its marks, so its centre is a mean and needn't be a level. Weight in a distant band can pull a mark far out, and the centre too.", "In reality the 5f states of Am are much changed by spin–orbit coupling and by correlation, which are left out, so their figures are only a rough guide.", "Densities of states are of both spins, and are converged to about 5%, except beside narrow peaks and in dips. Those at the Fermi level are averaged over about 0.1 eV, so beside a steep edge they take in its tail.", "The rest of the states lies in shells that aren't named, such as most elements' outer s, or in no orbital, as between the atoms. Most metals' empty p shells aren't projected on, so their neighbours' counts and shares take in part of that weight.", "The d shell of Am is wide enough to take in part of the neighbours' states, so its weight in the filled states and at the Fermi level can be too high.", "These states are calculated without spin–orbit coupling, which would split Pb 6p.", "The remaining notes are on the crystal's structure and ground state.", "Nearly all the compounds of Am from which the hull is built are copies of like elements' compounds, so a missing competing phase is likelier than usual.", "A partly filled 5f shell has several states in r²SCAN, and a calculation can end in one that is up to 0.1 eV per atom above the lowest, with another gap and another ranking of the magnetic orders. In our tests, r²SCAN's volumes for metals with moments on americium ran from 4 to 15% too large. In our tests against measurement, r²SCAN bound trivalent americium too weakly, by about 0.8 eV for each Am atom, and tetravalent by 0.4. So it can make americium divalent where it really isn't.", "The ground state's moments on americium are the spins alone, without the orbital moments that spin–orbit coupling brings. In trivalent americium, the usual kind, the orbital moment cancels the spin, so americium may really have no moment.", "DFT can miss strong correlation in the 5f bands of americium, so the real states at the Fermi level may be quite different.", "Without a U, r²SCAN can turn an insulating oxide or halide with moments into a metal.", "r²SCAN can give a metal moments that are too large, or that the real one lacks, and can choose the wrong order."], "caution": "The crystal's structure or ground state is in some doubt; see the notes after the results.", "structure": {"cell": {"a": 3.916, "c": 14.128}, "sites": [["Pb", "2a", 0, 0, 0], ["Am", "4e", 0, 0, 0.3348], ["O", "4d", 0, 0.5, 0.25]], "relaxed_in": "r²SCAN", "starting_structure": "a guess, made by putting other elements into another crystal's structure, with its cell estimated from like compounds, by learned potentials and a fit to DFT's volumes"}, "values": {"filled_shells": {"Pb 6s": {"electrons_per_atom": 1.5, "centre_eV": -8.18, "lower_mark_eV": -8.9, "upper_mark_eV": -6.3}, "Pb 6p": {"electrons_per_atom": 2.5, "centre_eV": -1.19, "lower_mark_eV": -2.6, "upper_mark_eV": -0.4}, "Am 6d": {"electrons_per_atom": 1.5, "centre_eV": -3.93, "lower_mark_eV": -7.3, "upper_mark_eV": -0.5}, "Am 5f": {"electrons_per_atom": 6.4, "centre_eV": -0.83, "lower_mark_eV": -2.1, "upper_mark_eV": -0.3}, "O 2p": {"electrons_per_atom": 4.6, "centre_eV": -4.59, "lower_mark_eV": -5.4, "upper_mark_eV": -3.3}}, "states_at_the_fermi_level_per_eV_per_atom": 0.77, "mean_states_per_eV_per_atom_in_ranges_from_the_fermi_level": {"−1.5 to 0 eV": 1.97, "−0.3 to 0 eV": 1.07, "0 to 0.3 eV": 0.79, "0 to 1.5 eV": 0.4}, "shares_at_the_fermi_level_percent": {"Am 5f": 63, "Pb 6p": 16, "Am 6d": 10, "O 2p": 6, "Pb 6s": 2, "the rest": 3}, "states_at_the_fermi_level_per_eV_per_atom_of_its_element": {"Pb 6s": 0.064, "Pb 6p": 0.62, "Am 6d": 0.19, "Am 5f": 1.22, "O 2p": 0.12}}, "ground_state": {"method": "r²SCAN", "program": "our DFT code", "energy_above_hull_meV_per_atom": 11, "magnetic_order": "ferromagnetic"}, "notes_on_the_results": {"notes": ["Within 1.5 eV of the Fermi level the density of states, per eV and atom and averaged over about 0.1 eV, is highest (3.51) at −0.85 eV. It stays above half of that from −1.23 to −0.48 eV. Within 1.5 eV of the Fermi level it is lowest (0.13) at +1.45 eV.", "The remaining notes are on the crystal's structure and ground state.", "Spin–orbit coupling takes the ground state's density of states at the Fermi level from 0.77 to 1.27 per eV per atom. So large a change may come from a sharp peak, and is then unreliable."]}, "run_times": {"this_property": ["Our DFT code, r²SCAN single point with density of states (5 atoms, 10×10×10 k-mesh, 17×17×17 k-mesh for the density of states, spin-polarised): 43 s on 16 vCPUs (Intel Xeon)."]}}